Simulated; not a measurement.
{"material": "amorphous SiO₂/largely crystalline HfO₂ with an oxide layer of 50% In and 50% Li, at 3.6×10¹⁴ cations/cm²", "family": "thinner and thicker dipole layers between amorphous silica and largely crystalline hafnia", "design": {"dopant": "Li", "codopant": "In", "share": 50, "cations": 4}, "added_cations_1e14_per_cm2": {"In": 1.81, "Li": 1.81}, "method": "Learned potentials made this structure. NEP89 quenched the two films, and PET-MAD relaxed them, and then, with every mass set to 25 u, melted the middle of the stack at 5000 K, held it at 3200 K for 4.5 ps, cooled it to 1400 K in 9 ps and then to 100 K, and relaxed it. r²SCAN at 500 eV (PAW, Γ point, dipole correction) then relaxed it for up to 12 steps, towards 0.12 eV/Å. Atoms tagged 0 stayed where the potentials put them, and those tagged 2 moved as one body. The undoped stacks' and crystalline oxides' values were calculated beforehand in the DFT code, with the same PAW files. A threshold shift is the vacuum step of a blank, which is the same stack with a layer of HfO₂, less this stack's. The blank's layer has as many cations as this one. What HSE06 adds to the blank is taken from a blank with eight. No cell was tested for whether bonds still join the silica to the hafnia.", "check_against_measurements": "At this dose the method failed its check. With La, Al and Y, mean shifts from the blank were 0.165 V off, where predicting no shift gives 0.166, though the three came out in the measured order. From the stack with no layer, which wasn't the check's zero, they were 0.05 V off. The measured values were interpolated or scaled from other doses, and the other elements and quantities are unchecked at this one. No measured shift was compared for In. No measured shift was compared for Li.", "limits": "There is no silicon channel, gate metal or fixed charge, and the layer was put at the interface by hand. The potentials have no explicit long-range electrostatics. PET-MAD's energies favour large dipoles more than r²SCAN's do, so it probably exaggerates differences between layers. The slab's free faces can set its gap. The melt's height is fixed by an assumed volume for each oxide, which the added thickness mostly repeats.", "note": "This is one small glass. Its step scatters from glass to glass by 0.6 to 1.2 V, depending on the layer, so only the mean of many is a prediction. A state's shares are as the DFT code divides it among the atoms, and another division would give other shares.", "zero_of_the_shifts": "The blank only adds HfO₂ to HfO₂, which should shift nothing, yet its vacuum step lies 0.21 ± 0.05 V from that of the stack with no layer, for an unknown cause. So the zero of these shifts is unsure by about that much, and those from the blank were mostly more negative than the measured ones.", "threshold_shift_of_all_cells_V": {"mean": -0.477, "standard_error": 0.083, "cells": 128, "mean_from_the_stack_with_no_layer": -0.264}, "r2SCAN": {"vacuum_step_hafnia_less_silica_eV": -0.935, "slab_gap_eV": 3.699, "highest_filled_state_shares": {"Si": 0.0, "O": 0.95, "Hf": 0.05, "In": 0.0, "Li": 0.0}, "lowest_empty_state_shares": {"Si": 0.04, "O": 0.53, "Hf": 0.06, "In": 0.36, "Li": 0.01}, "threshold_shift_V": -0.246, "largest_force_left_eV_per_angstrom": 0.115, "dopants": {"In": {"effective_coordination_number": 4.09, "oxygen_bond_angstrom": 2.104, "share_of_its_oxygens_on_Si": 0.5, "share_of_its_oxygens_on_Hf": 0.62}, "Li": {"effective_coordination_number": 3.35, "oxygen_bond_angstrom": 2.017, "share_of_its_oxygens_on_Si": 0.71, "share_of_its_oxygens_on_Hf": 0.57}}, "Si_O_Si_bridges": 43, "oxygens_on_one_Si": 10, "O_O_bonds": 0}, "structure_from_the_learned_potentials": {"cell_angstrom": [10.5, 10.5, 28.0], "elements": "Si Si O O O Si O Si Si O O Si O O Si O O O O O O Si O O Si Si Si Si O O O Si O O O O Si O Si O O O O O Si O O O Si O O Si O Si O O Si O O O Si O Si O O O O O Si O Si O O O O Hf O Hf O Hf O O Hf O Hf Hf O O Hf O O O Hf O Hf O Hf O O O Hf O Hf O Hf Hf O Hf O O O O O O O O O O O O Hf O O O O Hf Hf O O Hf O O O Hf Hf Hf O Hf O O Hf O O O O In Li In O Li O O", "tags": "01101100010001111011011010111101100111011111110010010011101000001100010021211111222212222112121221111122111221211121212122121212122221222111221111111111", "positions_angstrom": [[5.265, 9.789, 6.536], [7.527, 5.785, 9.573], [0.68, 5.239, 16.584], [4.364, 3.748, 6.941], [8.566, 5.22, 10.683], [0.789, 5.176, 12.318], [2.082, 4.79, 7.592], [4.171, 7.804, 8.549], [0.012, 1.104, 7.263], [3.613, 9.198, 12.208], [4.382, 6.175, 8.269], [0.307, 8.926, 6.271], [2.952, 1.602, 7.746], [0.277, 5.541, 13.809], [10.055, 7.857, 11.532], [6.154, 1.612, 13.782], [6.898, 6.08, 13.222], [5.263, 8.869, 7.914], [8.361, 2.776, 9.846], [8.617, 9.427, 15.123], [6.665, 4.502, 9.062], [4.547, 7.992, 11.623], [1.796, 2.924, 9.491], [0.81, 10.486, 6.375], [9.577, 0.24, 15.347], [8.231, 9.89, 6.508], [1.151, 9.765, 13.562], [7.145, 7.194, 12.107], [4.116, 5.958, 14.43], [2.062, 0.47, 12.857], [0.596, 0.721, 8.761], [5.398, 2.389, 12.589], [0.105, 0.406, 14.129], [3.448, 6.298, 5.9], [4.139, 8.991, 5.61], [8.649, 7.749, 12.325], [3.223, 0.22, 11.751], [6.319, 2.818, 11.313], [2.056, 1.378, 9.079], [4.217, 6.446, 11.949], [9.565, 8.268, 10.041], [1.79, 8.934, 14.787], [6.748, 6.817, 10.535], [4.685, 3.804, 13.015], [9.471, 3.938, 10.33], [4.324, 1.34, 11.981], [1.498, 8.148, 5.48], [10.365, 4.466, 9.068], [0.19, 4.614, 15.131], [6.758, 9.815, 5.85], [2.825, 8.132, 7.691], [6.646, 3.022, 9.754], [8.307, 6.558, 8.361], [2.994, 7.885, 6.083], [4.184, 8.153, 10.076], [2.714, 0.432, 10.223], [3.869, 5.23, 13.009], [8.932, 0.849, 6.9], [0.468, 8.935, 12.345], [9.318, 9.075, 5.582], [3.603, 5.219, 7.161], [0.397, 2.699, 7.153], [4.455, 2.186, 7.548], [5.073, 0.924, 6.711], [2.359, 4.808, 12.497], [10.49, 3.87, 11.639], [5.297, 2.321, 8.947], [10.45, 8.149, 7.69], [1.056, 3.74, 8.261], [6.018, 8.401, 12.215], [9.045, 8.014, 8.519], [8.076, 9.159, 7.941], [1.8, 5.72, 22.46], [5.446, 8.658, 15.075], [8.796, 5.72, 22.456], [8.686, 8.646, 17.224], [9.135, 4.287, 15.336], [3.471, 6.119, 18.388], [8.735, 7.137, 18.645], [6.892, 0.864, 18.464], [8.789, 2.91, 22.516], [1.794, 0.469, 22.466], [0.047, 1.761, 22.094], [0.05, 0.508, 20.51], [8.542, 3.174, 16.863], [8.802, 9.599, 20.996], [8.8, 0.471, 22.468], [0.046, 3.234, 20.708], [3.548, 7.009, 22.092], [8.73, 4.626, 18.483], [5.269, 7.146, 18.534], [5.297, 8.159, 22.519], [7.03, 5.973, 18.336], [5.293, 0.469, 22.452], [1.799, 8.725, 17.02], [7.055, 0.502, 20.51], [1.798, 4.347, 20.989], [8.635, 1.872, 18.61], [1.73, 4.68, 18.847], [1.813, 1.955, 18.667], [5.127, 3.417, 17.305], [5.258, 9.887, 18.884], [8.793, 4.345, 20.99], [7.034, 5.756, 20.51], [0.058, 6.137, 18.337], [3.478, 0.809, 18.406], [10.482, 2.598, 17.179], [5.29, 4.349, 20.993], [1.8, 2.912, 22.517], [10.456, 7.743, 16.91], [1.798, 8.162, 22.518], [10.428, 10.332, 16.717], [1.684, 9.915, 18.732], [5.362, 4.628, 18.9], [7.052, 8.48, 20.707], [5.167, 1.95, 18.79], [5.293, 5.717, 22.471], [8.8, 9.861, 18.825], [3.536, 0.5, 20.505], [1.294, 3.41, 15.043], [5.298, 9.591, 20.989], [5.29, 2.91, 22.517], [1.767, 7.248, 18.573], [3.549, 8.476, 20.699], [6.857, 10.04, 16.927], [3.542, 1.76, 22.086], [1.874, 3.428, 17.131], [3.545, 3.224, 20.691], [3.549, 4.734, 16.971], [7.047, 7.009, 22.094], [0.05, 8.48, 20.697], [0.052, 5.757, 20.505], [7.04, 3.23, 20.698], [10.489, 0.987, 18.47], [0.05, 7.013, 22.088], [1.799, 9.598, 20.991], [3.552, 5.753, 20.508], [5.174, 8.693, 17.166], [6.721, 2.264, 16.889], [3.456, 7.507, 16.756], [7.043, 1.763, 22.088], [8.803, 8.159, 22.52], [3.53, 2.214, 16.813], [6.546, 4.872, 16.581], [3.545, 9.984, 16.902], [6.673, 10.43, 14.806], [3.52, 7.84, 14.743], [6.121, 6.387, 15.049], [7.071, 7.412, 16.752], [1.285, 2.051, 13.769], [0.477, 6.511, 11.447], [8.626, 1.488, 15.501]]}, "structure_after_r2SCAN": {"cell_angstrom": [10.5, 10.5, 28.0], "elements": "Si Si O O O Si O Si Si O O Si O O Si O O O O O O Si O O Si Si Si Si O O O Si O O O O Si O Si O O O O O Si O O O Si O O Si O Si O O Si O O O Si O Si O O O O O Si O Si O O O O Hf O Hf O Hf O O Hf O Hf Hf O O Hf O O O Hf O Hf O Hf O O O Hf O Hf O Hf Hf O Hf O O O O O O O O O O O O Hf O O O O Hf Hf O O Hf O O O Hf Hf Hf O Hf O O Hf O O O O In Li In O Li O O", "tags": "01101100010001111011011010111101100111011111110010010011101000001100010021211111222212222112121221111122111221211121212122121212122221222111221111111111", "positions_angstrom": [[5.265, 9.789, 6.536], [7.459, 5.827, 9.556], [-0.202, 5.454, 16.473], [4.364, 3.748, 6.941], [8.509, 5.268, 10.649], [0.421, 5.262, 12.367], [2.082, 4.79, 7.592], [4.171, 7.804, 8.549], [0.012, 1.104, 7.263], [3.374, 9.408, 12.245], [4.382, 6.175, 8.269], [0.307, 8.926, 6.271], [2.952, 1.602, 7.746], [-0.371, 5.65, 13.715], [9.792, 7.911, 11.54], [5.688, 1.775, 13.731], [6.498, 6.208, 13.199], [5.263, 8.869, 7.914], [8.259, 2.779, 9.926], [7.854, 9.665, 15.013], [6.665, 4.502, 9.062], [4.24, 8.169, 11.642], [1.801, 2.928, 9.485], [0.81, 10.486, 6.375], [8.848, 0.465, 15.22], [8.231, 9.89, 6.508], [0.573, 9.98, 13.529], [6.856, 7.264, 12.064], [3.63, 6.066, 14.477], [1.594, 0.61, 12.85], [0.596, 0.721, 8.761], [5.021, 2.607, 12.538], [-0.578, 0.571, 13.994], [3.448, 6.298, 5.9], [4.139, 8.991, 5.61], [8.371, 7.768, 12.288], [2.864, 0.397, 11.838], [6.064, 2.907, 11.314], [2.056, 1.378, 9.079], [3.786, 6.665, 12.014], [9.423, 8.334, 10.037], [1.074, 9.116, 14.773], [6.59, 6.824, 10.482], [4.402, 4.069, 12.914], [9.382, 3.961, 10.296], [3.806, 1.667, 12.024], [1.498, 8.148, 5.48], [10.365, 4.466, 9.068], [-0.676, 4.779, 15.047], [6.758, 9.815, 5.85], [2.825, 8.132, 7.691], [6.564, 3.052, 9.795], [8.307, 6.558, 8.361], [2.994, 7.885, 6.083], [4.03, 8.228, 10.058], [2.598, 0.42, 10.244], [3.476, 5.404, 13.021], [8.932, 0.849, 6.9], [0.105, 9.089, 12.275], [9.318, 9.075, 5.582], [3.603, 5.219, 7.161], [0.397, 2.699, 7.153], [4.455, 2.186, 7.548], [5.073, 0.924, 6.711], [1.968, 4.924, 12.653], [10.311, 3.87, 11.66], [5.297, 2.321, 8.947], [10.45, 8.149, 7.69], [1.056, 3.74, 8.261], [5.76, 8.497, 12.142], [9.045, 8.014, 8.519], [8.076, 9.159, 7.941], [0.836, 5.978, 22.356], [4.637, 8.828, 14.976], [7.832, 5.978, 22.352], [7.812, 8.868, 17.149], [8.25, 4.54, 15.21], [2.57, 6.333, 18.282], [7.831, 7.399, 18.587], [5.966, 1.078, 18.34], [7.825, 3.169, 22.412], [0.83, 0.728, 22.362], [-0.917, 2.02, 21.99], [-0.914, 0.766, 20.406], [7.588, 3.402, 16.728], [7.838, 9.857, 20.892], [7.836, 0.729, 22.364], [-0.918, 3.492, 20.604], [2.584, 7.268, 21.988], [7.826, 4.87, 18.416], [4.385, 7.376, 18.401], [4.333, 8.418, 22.415], [6.146, 6.189, 18.27], [4.329, 0.728, 22.348], [0.896, 8.941, 16.961], [6.091, 0.761, 20.406], [0.834, 4.606, 20.885], [7.668, 2.122, 18.488], [0.789, 4.92, 18.752], [0.896, 2.181, 18.578], [4.222, 3.618, 17.205], [4.332, 10.12, 18.763], [7.829, 4.603, 20.886], [6.07, 6.014, 20.406], [-0.855, 6.352, 18.24], [2.556, 1.031, 18.305], [9.541, 2.915, 17.186], [4.326, 4.608, 20.889], [0.836, 3.17, 22.413], [9.556, 7.955, 16.805], [0.834, 8.42, 22.414], [9.67, 10.574, 16.609], [0.771, 10.149, 18.658], [4.417, 4.873, 18.789], [6.088, 8.738, 20.603], [4.251, 2.193, 18.689], [4.329, 5.976, 22.367], [7.896, 10.126, 18.71], [2.572, 0.759, 20.401], [0.364, 3.516, 14.993], [4.334, 9.849, 20.885], [4.326, 3.168, 22.413], [0.856, 7.468, 18.48], [2.585, 8.734, 20.595], [5.999, 10.204, 16.824], [2.578, 2.019, 21.982], [0.962, 3.633, 17.06], [2.581, 3.482, 20.587], [2.634, 4.934, 16.886], [6.083, 7.267, 21.99], [-0.914, 8.738, 20.593], [-0.912, 6.015, 20.401], [6.076, 3.488, 20.594], [9.553, 1.252, 18.372], [-0.914, 7.272, 21.984], [0.835, 9.856, 20.887], [2.588, 6.011, 20.404], [4.255, 8.904, 17.046], [5.783, 2.406, 16.72], [2.555, 7.704, 16.666], [6.079, 2.022, 21.984], [7.839, 8.418, 22.416], [2.62, 2.418, 16.716], [5.783, 4.998, 16.545], [2.643, 10.189, 16.816], [5.896, 10.524, 14.704], [2.765, 7.902, 14.728], [5.59, 6.539, 14.968], [6.262, 7.585, 16.65], [0.508, 2.277, 13.582], [0.258, 6.6, 11.469], [7.938, 1.733, 15.435]]}, "run_times": ["melt and quench of 2 cells with the learned potential PET-MAD, 64 runs (152 atoms): 3,425 to 6,943 s each on 4 vCPUs (AMD EPYC, Intel Xeon).", "r²SCAN relaxation, 128 runs (152 atoms): 103 to 882 s each on 16 vCPUs (AMD EPYC, Intel Xeon).", "HSE06 single point, 4 runs (152 atoms): 341 to 690 s each on 16 vCPUs (AMD EPYC, Intel Xeon)."]}